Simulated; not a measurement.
{"formula": "IrV2Se6", "space_group": "P-1", "property": "orbital make-up of the electronic states", "method": {"name": "r²SCAN+rVV10, with Löwdin's projections of the states", "program": "our DFT code", "known_error": "In our tests on 61 crystals, our DFT code and VASP agreed within 0.05 eV on a centre and 1 point on a share nine times in ten, but another choice of orbitals often changes a share by 10 to 60% of itself, and typically moves a centre by 0.1 eV, or by 0.3 for an early metal's d and 0.7 for a metal's p."}, "notes": ["Our DFT code projects the states on free atoms' orbitals, made orthogonal by Löwdin's method, and our own script averages over energy, so counts and shares are approximate.", "A shell's centre is the mean energy of the middle 80% of its filled states, over all its element's atoms, and its marks are the means around their 10% and 90% points. Its count includes its share of the bonds, so a formally empty shell has one too.", "Energies are from the Fermi level, and states are counted down to −12 eV, or −17 for V 3d and Se 4p. A shell may have gaps between its marks, so its centre is a mean and needn't be a level. Weight in a distant band can pull a mark far out, and the centre too.", "Densities of states are of both spins, and are converged to about 5%, except beside narrow peaks and in dips. Those at the Fermi level are averaged over about 0.1 eV, so beside a steep edge they take in its tail.", "The rest of the states lies in shells that aren't named, such as most elements' outer s, or in no orbital, as between the atoms. Most metals' empty p shells aren't projected on, so their neighbours' counts and shares take in part of that weight.", "These states are calculated without spin–orbit coupling, which would split Ir 5d and Se 4p.", "The remaining notes are on the crystal's structure and ground state.", "Without a U, r²SCAN+rVV10 can turn an insulating sulfide or selenide with moments into a metal, as r²SCAN did GaV₄S₈ in our tests, though most such metals had no gap in HSE06 either.", "r²SCAN+rVV10 can give a metal moments that are too large, or that the real one lacks, and can choose the wrong order."], "values": {"filled_shells": {"Ir 5d": {"electrons_per_atom": 7.6, "centre_eV": -3.34, "lower_mark_eV": -5.5, "upper_mark_eV": -1.0}, "V 3d": {"electrons_per_atom": 3.8, "centre_eV": -2.18, "lower_mark_eV": -5.6, "upper_mark_eV": -0.5}, "Se 4p": {"electrons_per_atom": 4.3, "centre_eV": -3.2, "lower_mark_eV": -5.5, "upper_mark_eV": -0.9}}, "states_at_the_fermi_level_per_eV_per_atom": 0.27, "mean_states_per_eV_per_atom_in_ranges_from_the_fermi_level": {"−1.5 to 0 eV": 0.7, "−0.3 to 0 eV": 0.42, "0 to 0.3 eV": 0.25, "0 to 1.5 eV": 0.51}, "shares_at_the_fermi_level_percent": {"Se 4p": 63, "V 3d": 29, "Ir 5d": 6, "the rest": 3}, "states_at_the_fermi_level_per_eV_per_atom_of_its_element": {"Ir 5d": 0.14, "V 3d": 0.35, "Se 4p": 0.25}}, "structure": {"cell": {"a": 7.101, "b": 7.739, "c": 8.09, "alpha": 67.81, "beta": 80.63, "gamma": 65.7}, "sites": [["Ir", "2i", 0.2466, 0.0252, 0.4559], ["V", "2i", 0.0558, 0.6701, 0.8333], ["V", "2i", 0.3706, 0.3221, 0.1723], ["Se", "2i", 0.0492, 0.595, 0.1722], ["Se", "2i", 0.1161, 0.7518, 0.5108], ["Se", "2i", 0.2428, 0.9065, 0.7936], ["Se", "2i", 0.2786, 0.0711, 0.137], ["Se", "2i", 0.3979, 0.2435, 0.4937], ["Se", "2i", 0.447, 0.4296, 0.8548]], "relaxed_in": "r²SCAN+rVV10", "starting_structure": "a calculated one from the Alexandria database"}, "ground_state": {"method": "r²SCAN+rVV10", "program": "our DFT code", "energy_above_hull_meV_per_atom": 40, "magnetic_order": "ferromagnetic"}, "notes_on_the_results": {"notes": ["Within 1.5 eV of the Fermi level the density of states, per eV and atom and averaged over about 0.1 eV, is highest (1.00) at +1.30 eV. Within 1.5 eV of the Fermi level it is lowest (0.044) at +0.50 eV.", "The remaining notes are on the crystal's structure and ground state.", "The crystal's relaxation began in space group C2/m with 9 atoms in the primitive cell, and didn't keep that symmetry."]}, "run_times": {"this_property": ["Our DFT code, r²SCAN+rVV10 single point with density of states (36 atoms, 80 k-points, 441-point k-mesh for the density of states, spin-polarised): 40 min on 16 vCPUs (Intel Xeon)."]}}